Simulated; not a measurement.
{"formula": "VMo3P2", "space_group": "Immm", "property": "Bader charges", "method": {"name": "r²SCAN, with Bader's analysis of the density", "program": "our DFT code", "known_error": "In our tests on over 100 crystals, our DFT code's and VASP's mean charges of an element differed by 0.01 e in the median, and by about 0.3 e at most, in perchlorates, where our DFT code's match a calculation with all the electrons."}, "notes": ["Sites are numbered by element in the order of the structure's list, and are given only where an element's atoms differ by 0.05 e or more.", "A Bader charge is not an oxidation state: in a salt it's usually smaller, and in an alloy it also counts how the atoms share the space.", "Our own script averages the atoms' charges, and gives any maximum of the density on a bond between two like atoms of a non-metal or metalloid to those atoms.", "Electrons between the atoms, as in an electride, count as an atom's unless the density has a maximum there."], "values": {"mean_charges_e": {"V": 0.91, "Mo": 0.49, "P": -1.19}, "charges_of_unlike_sites_e": {"Mo1": 0.21, "Mo2": 0.64}, "mean_basin_volumes_Å3": {"V": 9.0, "Mo": 14.2, "P": 15.3}}, "structure": {"cell": {"a": 3.147, "b": 4.02, "c": 13.001}, "sites": [["V", "2a", 0, 0, 0], ["Mo", "2c", 0.5, 0.5, 0], ["Mo", "4j", 0.5, 0, 0.3207], ["P", "4j", 0.5, 0, 0.1404]], "relaxed_in": "r²SCAN", "starting_structure": "a calculated one from the Alexandria database"}, "ground_state": {"method": "r²SCAN", "program": "our DFT code", "energy_above_hull_meV_per_atom": 76, "magnetic_order": "none"}, "run_times": {"this_property": ["Our DFT code, r²SCAN single point with Bader charges (6 atoms, 1,024 k-points): 20 s on 4 vCPUs (Intel Xeon)."]}}